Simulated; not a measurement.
{"formula": "NaGdO2", "space_group": "I4_1/amd", "property": "phonon spectrum", "method": {"name": "harmonic phonons by finite displacements in r²SCAN", "program": "The DFT code for the forces and phonopy 4.13 for the interpolation, with our own scripts for the force constants and sums", "known_error": "In our tests of r²SCAN on magnetic insulators, mostly with a U, the highest optical frequency at Γ, without any longitudinal shift, was typically 1% from the measured one and at worst 35% (17 crystals), and the entropy, which lacks the spins' part, up to 22% too low (4)."}, "notes": ["The force constants are from frozen waves at 10 distinct wavevectors, on a superlattice that is at least 13 Å across.", "The LO–TO splitting is from Born charges and ε∞ found by perturbation theory with PBEsol, on the crystal as relaxed in PBEsol, so the longitudinal modes and the highest frequency are less sure than the rest.", "The optical frequencies at Γ are without the shift of the longitudinal modes.", "The sums over the modes are given whether or not the crystal survives to each temperature, and leave out anharmonicity, thermal expansion and the spins' part.", "An instability between the calculated wavevectors could be missed, as could a weak one to a uniform strain.", "The Debye temperature is that of a Debye spectrum with the same mean frequency, and can lie far from the usual one, which rests on the sound waves.", "The dispersion's lines are in the reciprocal axes of the conventional cell, and run from Γ up to the wave that doubles the primitive cell. A point with * is interpolated, which is least sure for the lowest branches, and can make a real mode imaginary. At ζ = 0 the longitudinal modes have their shift for that direction.", "Wavevectors q are in the reciprocal axes of the conventional cell.", "The remaining notes are on the crystal's structure and ground state.", "The gap in r²SCAN is typically 20 to 30% too narrow, by our tests.", "r²SCAN can choose the wrong magnetic order, or give one to a crystal that really has none."], "structure": {"origin_choice": 2, "cell": {"a": 4.652, "c": 10.472}, "sites": [["Na", "4a", 0, 0.75, 0.125], ["Gd", "4b", 0, 0.25, 0.375], ["O", "8e", 0, 0.25, 0.153]], "relaxed_in": "r²SCAN", "starting_structure": "a measured one from the Crystallography Open Database"}, "values": {"has_imaginary_modes": false, "highest_frequency_cm-1": 572, "optical_frequencies_at_gamma_cm-1": [76, 102, 115, 115, 195, 220, 220, 221, 221, 271, 297, 297, 320, 320, 358, 358, 379, 382, 382, 388, 405], "highest_longitudinal_frequency_at_gamma_cm-1": 551, "frequencies_at_zone_boundary_cm-1": {"q = (1/2, 0, 1/2)": [64, 83, 89, 124, 128, 133, 166, 193, 216, 239, 258, 263, 270, 302, 303, 317, 338, 342, 349, 372, 375, 410, 525, 553], "q = (1/2, 1/2, 0)": [65, 65, 125, 125, 142, 142, 168, 168, 258, 258, 271, 271, 277, 277, 326, 326, 329, 329, 400, 400, 403, 403, 567, 567], "q = (0, 0, 1)": [70, 70, 98, 98, 98, 98, 134, 134, 195, 195, 244, 244, 300, 300, 328, 328, 328, 328, 329, 329, 397, 397, 487, 487]}, "dispersion_cm-1": {"(ζ, 0, 0)": {"ζ = 0": [0, 0, 0, 76, 102, 115, 115, 195, 220, 220, 221, 235, 271, 297, 320, 320, 357, 358, 379, 382, 382, 388, 405, 551], "ζ = 1/4*": [53, 59, 73, 79, 120, 126, 140, 187, 221, 228, 239, 250, 281, 303, 315, 328, 338, 343, 353, 376, 380, 401, 477, 564], "ζ = 1/2": [73, 83, 88, 91, 130, 149, 163, 188, 213, 239, 257, 262, 290, 303, 304, 314, 340, 341, 350, 358, 375, 414, 525, 553], "ζ = 3/4*": [75, 79, 85, 106, 115, 128, 146, 162, 201, 220, 243, 257, 298, 308, 308, 323, 330, 334, 340, 352, 392, 402, 509, 520], "ζ = 1": [70, 70, 98, 98, 98, 98, 134, 134, 195, 195, 244, 244, 300, 300, 328, 328, 328, 328, 329, 329, 397, 397, 487, 487]}, "(ζ, ζ, 0)": {"ζ = 0": [0, 0, 0, 76, 102, 115, 115, 195, 220, 220, 221, 235, 271, 297, 320, 320, 357, 358, 379, 382, 382, 388, 405, 551], "ζ = 1/8*": [36, 39, 73, 74, 105, 122, 130, 189, 224, 231, 233, 235, 276, 305, 316, 325, 348, 350, 352, 384, 386, 391, 455, 558], "ζ = 1/4": [54, 67, 77, 118, 127, 136, 146, 180, 233, 236, 253, 258, 285, 304, 306, 325, 343, 347, 350, 376, 395, 411, 512, 569], "ζ = 3/8*": [61, 66, 106, 129, 143, 145, 153, 174, 251, 255, 266, 270, 275, 287, 309, 323, 337, 346, 375, 384, 403, 418, 550, 572], "ζ = 1/2": [65, 65, 125, 125, 142, 142, 168, 168, 258, 258, 271, 271, 277, 277, 326, 326, 329, 329, 400, 400, 403, 403, 567, 567]}, "(0, 0, ζ)": {"ζ = 0": [0, 0, 0, 102, 115, 115, 117, 195, 220, 220, 221, 221, 297, 297, 320, 320, 358, 358, 379, 382, 382, 388, 405, 501], "ζ = 1/4*": [24, 24, 32, 104, 114, 114, 115, 191, 212, 212, 228, 228, 298, 298, 320, 320, 354, 354, 363, 374, 385, 385, 428, 505], "ζ = 1/2": [46, 46, 60, 108, 109, 109, 112, 180, 203, 203, 236, 236, 299, 299, 321, 321, 337, 345, 345, 361, 391, 391, 450, 511], "ζ = 3/4*": [62, 62, 81, 102, 102, 107, 116, 160, 197, 197, 242, 242, 300, 300, 324, 324, 324, 336, 336, 343, 395, 395, 468, 505], "ζ = 1": [70, 70, 98, 98, 98, 98, 134, 134, 195, 195, 244, 244, 300, 300, 328, 328, 328, 328, 329, 329, 397, 397, 487, 487]}}, "density_of_states": {"bin_width_cm-1": 40, "percent_of_modes": [0, 7, 10, 11, 5, 6, 12, 13, 14, 10, 4, 0, 2, 4, 2]}, "mean_frequency_cm-1": 266, "mean_frequency_by_element_cm-1": {"Na": 207, "Gd": 141, "O": 359}, "debye_temperature_of_the_mean_frequency_K": 511, "widest_gap_cm-1": 0, "zero_point_energy_meV_per_atom": 49.5, "vibrational_free_energy_meV_per_atom": {"50 K": 49, "100 K": 47, "200 K": 35, "298 K": 14, "600 K": -90, "1000 K": -286}, "vibrational_entropy_J_per_K_mol_atoms": {"50 K": 2.0, "100 K": 6.7, "200 K": 16.6, "298 K": 24.5, "600 K": 40.5, "1000 K": 52.9}, "isochoric_heat_capacity_J_per_K_mol_atoms": {"50 K": 4.0, "100 K": 10.2, "200 K": 18.2, "298 K": 21.3, "600 K": 23.9, "1000 K": 24.6}, "isochoric_specific_heat_at_298_K_J_per_g_K": 0.402, "mean_on_site_force_constant_N_per_m": {"Na": 69, "Gd": 229, "O": 131}, "rms_displacement_along_one_axis_at_298_K_Å": {"Na": 0.137, "Gd": 0.068, "O": 0.083}, "rms_displacement_along_one_axis_at_0_K_Å": {"Na": 0.069, "Gd": 0.031, "O": 0.057}, "rms_displacement_by_axis_at_298_K_Å": {"Na": {"c": 0.206, "perpendicular to c": 0.084}, "Gd": {"c": 0.069, "perpendicular to c": 0.068}, "O": {"c": 0.09, "perpendicular to c": 0.079}}}, "ground_state": {"method": "r²SCAN", "program": "dft", "energy_above_hull_meV_per_atom": 0, "magnetic_order": "antiferromagnetic"}, "notes_on_the_results": {"notes": ["The zone's boundary is listed only where a wave doubles the cell. The softest mode there has 64% of its kinetic energy on Gd and 29% on Na, and moves the atoms mostly along c. Na moves furthest.", "The spectrum has no gap wider than 6 cm⁻¹.", "The forces are those of its calculated antiferromagnetic order at 0 K."]}, "run_times": {"this_property": ["r²SCAN single point, 7 runs (8 atoms, 128 k-points, spin-polarised): 16 to 41 s each on 4 vCPUs (AMD EPYC), summing to 3.7 min.", "r²SCAN single point, 35 runs (spin-polarised): from 17 s (16 atoms, 64 k-points) to 52 s (32 atoms, 32 k-points) on 16 vCPUs (AMD EPYC), summing to 20 min.", "PBEsol single point, 2 runs (8 atoms, spin-polarised): 7 s (75 k-points) and 17 s (400 k-points) on 4 vCPUs (AMD EPYC).", "PBEsol relaxation (8 atoms, 75 k-points, spin-polarised, 6 steps): 11 s on 4 vCPUs (AMD EPYC).", "PBEsol single point with band energies, 4 runs (8 atoms, 400 k-points, spin-polarised): from 17 s (bands at 21 k-points) to 23 s (bands at 60 k-points) on 4 vCPUs (AMD EPYC), summing to 74 s.", "PBEsol DFPT permittivity and Born charges with their ground state (8 atoms, 75 k-points, 144-point k-mesh for the field's response in a reduced basis, 672-point k-mesh for the sum of the electric susceptibility, spin-polarised): 2.4 min on 4 vCPUs (AMD EPYC).", "phonopy, phonon spectrum and thermal properties from given force constants (8 atoms): 3 s on 4 vCPUs (AMD EPYC).", "phonopy, phonon density of states from given force constants (8 atoms): 3 s on 4 vCPUs (AMD EPYC).", "phonopy, phonon dispersion from given force constants (8 atoms): 1 s on 4 vCPUs (AMD EPYC).", "Together these used 5.8 vCPU-hours."]}}